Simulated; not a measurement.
{"formula": "Zn5TeSe4", "space_group": "I-4m2", "property": "vacancy", "of": {"defect": "Zn vacancy", "site": ["Zn", "4e", 0, 0, 0.1937], "charge": 0}, "method": {"name": "r²SCAN supercell, relaxed in a fixed cell", "program": "dft", "known_error": "In 25 pure metals the vacancy's energy was 0.3 eV from the measured one on average and up to 1.1 eV off, and five vacancies other than O's in compounds with a gap were 0.2 to 1.1 eV too low; no alloy or metallic compound was checked, and of magnetic compounds only two oxides, whose O vacancies were 0.3 and 0.9 eV too high."}, "notes": ["It is in a supercell of 90 atoms that repeats every 12.2 Å.", "In the compound the chemical potential of Zn is at most its element's, and wherever it is lower, the vacancy costs less by as much.", "This functional tends to spread holes that may really be localised, with a distortion and a deep level, and no starting structure was made to localise a single one.", "Only the neutral defect was calculated, though in a crystal with a gap a charged one may cost less.", "An element's sites are numbered in the order in which the structure lists them.", "The values leave out spin–orbit coupling.", "The remaining notes are on the crystal's structure and ground state.", "The gap in r²SCAN is typically 20 to 30% too narrow, by our tests.", "With spin–orbit coupling a gap in r²SCAN is usually too narrow, so it needn't be nearer the real one than the gap without."], "structure": {"cell": {"a": 4.078, "c": 28.681}, "sites": [["Zn", "2a", 0, 0, 0], ["Zn", "4e", 0, 0, 0.1937], ["Zn", "4e", 0, 0, 0.4033], ["Te", "2c", 0, 0.5, 0.25], ["Se", "4f", 0, 0.5, 0.0483], ["Se", "4f", 0, 0.5, 0.6451]], "relaxed_in": "r²SCAN", "starting_structure": "a calculated one from the Materials Project"}, "values": {"formation_energy_with_its_atom_put_in_its_element_eV": 2.75, "the_same_with_no_atom_moved_eV": 3.1, "element_as": "hcp Zn (space group P6_3/mmc)", "change_of_net_moment_muB": 0.0}, "ground_state": {"method": "r²SCAN", "program": "dft", "energy_above_hull_meV_per_atom": 15, "magnetic_order": "none"}, "notes_on_the_results": {"notes": ["Of the sites that DFT relaxed, the cheapest is Zn2.", "Relaxing moves the nearest atoms: 2 Se by 0.10 Å inwards; 2 Te by 0.23 Å inwards.", "The crystal's gap in r²SCAN is 1.58 eV, and the vacancy leaves 2.0 holes in the valence band or near it. Electrons or holes crowd the band of so small a cell, and an estimate of that, 0.07 eV, has been taken off the energy.", "A learned potential (PET-OMat) gave DFT its first guesses, and found no other low minimum by pushing the atoms around this vacancy. Eight further starting structures for DFT had a new bond between two of the vacancy's anions. Those gave no clearly lower form. Also relaxed: Zn2 from a starting structure with bonded anions, 0.05 eV higher (its largest move is Te's 0.62 Å and its shortest new contact is Te–Te at 2.85 Å); Zn3 from its first guess, 0.46 eV higher (its largest move is Se's 0.13 Å); Zn1 from its first guess, 0.53 eV higher (its largest move is Zn's 0.11 Å); Zn2 from a starting structure with bonded anions, 0.69 eV higher; Zn3 from a starting structure with bonded anions, 1.18 eV higher; Zn1 from a starting structure with bonded anions, 1.25 eV higher; Zn2 from a starting structure with bonded anions, 1.35 eV higher; Zn3 from a starting structure with bonded anions, 1.41 eV higher; Zn3 from a starting structure with bonded anions, 1.51 eV higher; Zn1 from a starting structure with bonded anions, 1.52 eV higher. A hybrid might put the form with bonded anions lowest, since a functional without exact exchange favours holes that are spread out. HSE with 34.5% exact exchange and spin–orbit coupling puts the Te–Te pair of CdTe's Cd vacancy 0.52 eV under the tetrahedral form (Kavanagh et al., arXiv:2103.00984)."]}, "run_times": {"this_property": ["The learned potential PET-OMat, relaxations of a supercell with a vacancy (89 atoms, 3 defect positions): 39 s on 16 vCPUs (Intel Xeon).", "r²SCAN relaxation in a fixed cell, 12 runs (9 k-points): from 48 s (89 atoms, 4 steps) to 2.6 min (89 atoms, 8 steps) on 16 vCPUs (AMD EPYC), summing to 20 min.", "r²SCAN single point, 27 runs (89 atoms, 9 k-points): from 41 s to 3.0 min (spin-polarised) on 16 vCPUs (AMD EPYC), summing to 51 min.", "r²SCAN single point (10 atoms, 81 k-points): 11 s on 4 vCPUs (Intel Xeon 6975P-C).", "Together these used 19 vCPU-hours.", "Its runs, timed or not, include those on the perfect crystal, but not any shared ones behind its element's energy."]}}